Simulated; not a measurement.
{"formula": "Tl3Ge2Cl7", "space_group": "I4/mmm", "property": "spin–orbit splittings at the band edges", "method": {"name": "r²SCAN with spin–orbit coupling", "program": "dft", "known_error": "In our tests on 11 semiconductors with no atom heavier than tellurium, r²SCAN's split-off energies were typically 5% under the measured ones (in Carrier and Wei, arXiv:cond-mat/0403409), while its gaps are usually too narrow, and its spin splittings have had only one test against measurement (Sakano et al., arXiv:1205.3005)."}, "notes": ["The bands, and so the gap, were made self-consistent with spin–orbit coupling, with no atom moved.", "The crystal has an inversion, which with time reversal keeps every level twofold, so no band's spins are split.", "Coordinates of k are in the reciprocal axes of the conventional cell.", "The remaining notes are on the crystal's structure and ground state.", "Without spin–orbit coupling, the gap in r²SCAN+rVV10 of a halide of Tl or Pb is typically about 10% too narrow."], "values": {"r²SCAN_gap_without_the_coupling_eV": 1.28, "r²SCAN_gap_with_the_coupling_eV": 1.21, "valence_top_at": "near k = (0.5, 0.5, 0.33)", "conduction_bottom_at": "near k = (0.5, 0.5, 0.33)", "valence_spin_splitting_meV": 0, "valence_spin_splitting_coefficient_α_eV_Å": 0, "conduction_spin_splitting_meV": 0, "conduction_spin_splitting_coefficient_α_eV_Å": 0}, "structure": {"cell": {"a": 5.144, "c": 25.9}, "sites": [["Tl", "2a", 0, 0, 0], ["Tl", "4e", 0, 0, 0.1814], ["Ge", "4e", 0, 0, 0.3984], ["Cl", "2b", 0, 0, 0.5], ["Cl", "4e", 0, 0, 0.2989], ["Cl", "8g", 0, 0.5, 0.0974]], "relaxed_in": "r²SCAN+rVV10", "starting_structure": "a calculated one from the Alexandria database"}, "ground_state": {"method": "r²SCAN+rVV10", "program": "dft", "energy_above_hull_meV_per_atom": 61, "magnetic_order": "none"}, "notes_on_the_results": {"notes": ["Without the coupling, neither edge is a threefold level that lies clear of the other bands, so no split-off energy is given."]}, "run_times": {"this_property": ["r²SCAN single point, 2 runs (12 atoms): 4 s (25 k-points) and 7 s (100 k-points) on 4 vCPUs (AMD EPYC).", "r²SCAN single point with band energies, 3 runs (12 atoms, 25 k-points): from 5 s (bands at 8 k-points) to 8 s (bands at 31 k-points) on 4 vCPUs (AMD EPYC), summing to 19 s.", "r²SCAN+SOC single point with band energies (12 atoms, 25 k-points, with a search for the band edges over many further k-points): 15 s on 16 vCPUs (Intel Xeon).", "Together these used 6.0 vCPU-minutes."]}}